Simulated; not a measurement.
{"formula": "Rb2ZnF5", "space_group": "P4/mmm", "property": "band gap and magnetic moments under pressure", "method": {"name": "r²SCAN, from cells of slightly less and more volume with the shape and atoms relaxed, at 0 K", "program": "dft", "known_error": "In our tests of r²SCAN on nine mostly stiff crystals without moments, the gap's dE/d ln V was on average 1.0 eV from the measured one and its dE/dP 7 meV per GPa, though a soft crystal's error per GPa can be many times that, and those tests say nothing of a magnet's slopes."}, "notes": ["The remaining notes are on the crystal's structure and ground state.", "By the formula's charges, its anions' p bands have holes, which r²SCAN tends to spread too far. A real crystal would probably trap those, on single anions or between two, and so have a wider gap.", "r²SCAN can choose the wrong magnetic order, or give one to a crystal that really has none."], "caution": "Some of these results are doubtful; see the notes after them.", "values": {"gap_slope_with_pressure_meV_per_GPa": 29.5, "gap_slope_with_log_volume_eV": -0.7, "least_direct_gap_slope_with_log_volume_eV": -0.7, "log_moment_slope_with_log_volume": 0.11, "hydrostatic_bulk_modulus_GPa": 23.8}, "structure": {"cell": {"a": 5.988, "c": 4.095}, "sites": [["Rb", "2e", 0, 0.5, 0.5], ["Zn", "1a", 0, 0, 0], ["F", "1b", 0, 0, 0.5], ["F", "4j", 0.2219, 0.2219, 0]], "relaxed_in": "r²SCAN", "starting_structure": "a calculated one from the Alexandria database"}, "ground_state": {"method": "r²SCAN", "program": "dft", "energy_above_hull_meV_per_atom": 0, "band_gap_eV": 0.29, "magnetic_order": "antiferromagnetic"}, "notes_on_the_results": {"notes": ["With 1% less and more volume (steps of 0.01 in ln V), and the shape and atoms relaxed, in the same magnetic order, the pressure changes by +0.24 and −0.23 GPa, which is a bulk modulus of 23.8 GPa. Each 1% of volume changes a by 0.45% and c by 0.10%.", "The r²SCAN gap changes by +7 meV when squeezed and by −7 meV when stretched, so dE/d ln V is −0.70 eV and dE/dP is 29.5 meV per GPa.", "The gap stays direct, so the least direct gap has nearly the same slope.", "The integral of the spin density's size, which is 0.14 μB per atom, changes by −0.11% when squeezed and by +0.11% when stretched, so d ln m/d ln V is 0.11.", "A slope of under 1 eV in the volume is within the method's error, so even its sign is unsure."]}, "run_times": {"this_property": ["r²SCAN relaxation in a fixed cell, 5 runs (16 atoms, 5×5×5 k-mesh, spin-polarised): from 9 s (1 step) to 15 s (3 steps) on 16 vCPUs (Intel Xeon), summing to 58 s.", "r²SCAN single point with band energies, 3 runs (16 atoms, 5×5×5 k-mesh, bands at 59 k-points, spin-polarised): 17 to 19 s each on 16 vCPUs (Intel Xeon), summing to 55 s.", "Together these used 30 vCPU-minutes."]}}